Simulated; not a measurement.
{"formula": "TiAuGa2", "space_group": "P4/mmm", "property": "surface energy and work function", "of": {"face": "(0 0 1)", "termination": "half a plane of Ga, with TiAu at 1.92 Å beneath it as cut"}, "method": {"name": "r²SCAN on a slab", "program": "dft", "known_error": "In our r²SCAN tests, work functions were 0.2 eV too low on average and up to 0.7 (37 faces of 16 crystals), and five elements' mean surface energies within 21% of measurement; compounds' are untested."}, "notes": ["The surface stress is rough: in our test on one face of a metal, it went from 0.8 to 1.9 N/m with the mesh and the thickness.", "The cut leaves half of one plane on each side, and a face that ends in a whole plane can have very different values.", "The cut breaks 24.2 Au–Ga (2.80 Å), 24.2 Ti–Ga (2.80 Å) and 12.1 Ga–Ga (2.88 Å) bonds per nm², for the two new faces together.", "The slab is bare and stoichiometric. A learned potential (PET-OMat) chose its cut and starting positions, from which r²SCAN relaxed it. A reconstruction may have been missed, and no other thickness was tried.", "The values leave out spin–orbit coupling."], "values": {"surface_energy_J_per_m2": 1.58, "work_function_eV": 4.46, "tensile_surface_stress_averaged_over_directions_N_per_m": 1.0, "outer_atoms_move_out_from_slab_middle_A": {"Ga": -0.24}}, "structure": {"cell": {"a": 4.067, "c": 3.842}, "sites": [["Ti", "1a", 0, 0, 0], ["Au", "1c", 0.5, 0.5, 0], ["Ga", "2e", 0, 0.5, 0.5]], "relaxed_in": "r²SCAN", "starting_structure": "a calculated one from the Open Quantum Materials Database", "slab": {"atoms": 32, "thickness_A": 15.4, "surface_cell": {"a": 5.75, "b": 5.75, "gamma": 90.0}}}, "ground_state": {"method": "r²SCAN", "program": "dft", "energy_above_hull_meV_per_atom": 0, "magnetic_order": "none"}, "notes_on_the_results": {"notes": ["Another cut of this face gives 1.71 J/m², as the mean of its two sides."]}, "run_times": {"this_property": ["The learned potential PET-OMat, first guess at the structure, which DFT may not use (4 atoms): 13 s on 4 vCPUs (Intel Xeon).", "The learned potential PET-OMat, screening and relaxations of candidate slabs, 3 runs (at most 112 atoms): from 24 s (1 face) to 98 s (13 faces) on 16 vCPUs, summing to 2.5 min.", "r²SCAN relaxation in a fixed cell, 2 runs (cell with vacuum, 5 steps): 46 s (16 atoms, 90 k-points) and 2.9 min (28 atoms, 49 k-points) on 4 vCPUs.", "r²SCAN single point, 4 runs: from 16 s (4 atoms, 3,360 k-points) to 2.4 min (28 atoms, 100 k-points, cell with vacuum) on 4 vCPUs, summing to 5.0 min.", "r²SCAN relaxation in a fixed cell, 2 runs (cell with vacuum): 29 s (16 atoms, 81 k-points, 5 steps) and 51 s (32 atoms, 49 k-points, 6 steps) on 16 vCPUs (Intel Xeon).", "r²SCAN single point, 3 runs: from 17 s (4 atoms, 3,332 k-points) to 74 s (16 atoms, 196 k-points, cell with vacuum) on 4 vCPUs (Intel Xeon), summing to 1.9 min.", "r²SCAN single point (32 atoms, 100 k-points, cell with vacuum): 18 s on 16 vCPUs (AMD EPYC).", "Together these used 1.8 vCPU-hours.", "These runs were for 4 cuts of its faces together."]}}